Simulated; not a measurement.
{"formula": "Cd2SnSiAs4", "space_group": "I-4", "property": "point defect", "of": {"defect": "Cd vacancy", "site": ["Cd", "2c", 0, 0.5, 0.25]}, "method": {"name": "HSE06 supercell at one k-point, with the atoms held where r²SCAN+rVV10 left them after a search in PBEsol, and corrected for its size", "program": "VASP 6.6.1, with our DFT code for the band gap and the permittivities, our DFT code for the step to the valence-band top, our DFT code for the search for higher spins, and pydefect 0.10.1 for the correction", "known_error": "This sort of defect wasn't checked systematically, but donors' levels deeper than 0.1 eV were 0.3 eV from measured ones on average, and anion vacancies' 0.5 eV. Any check of this hybrid's levels against measurement, here or in the notes, used r²SCAN's step from the supercell's highest filled level to the valence-band top. None was repeated with the hybrid's own step, which is used here. That step is calculated in our DFT code, and is taken to be the same in VASP."}, "notes": ["Charges from +2 to −2 were calculated, in a supercell of 48 atoms whose images lie 11.1 Å apart. There, at one mean-value k-point, away from Γ, VASP relaxed 18 defect structures with PBEsol, and then, with r²SCAN+rVV10, the best at each charge that the defect held. A relaxation stops, often at its first step in the second functional, once it is predicted to gain under 4 meV more in the first or 8 meV in the second, and that gain is counted. One that runs out of steps may have up to 50 meV left. The size correction (after Kumagai and Oba) uses a static permittivity of 15.1 to 15.3 by axis. Of two sites it is on the one that is lowest at a charge of −2, by 0.04 eV in PBEsol. Its other charges were started only there, and on another site its levels may differ."], "caution": "Some of these results are doubtful; see the notes after them.", "values": {"host_band_gap_eV": 0.91, "stable_charges": [2, -2], "further_charges_may_be_stable": true, "transition_levels": [{"charges": "+2/-2", "above_valence_band_eV": null, "below_conduction_band_eV": null}]}, "structure": {"cell": {"a": 6, "c": 11.447}, "sites": [["Cd", "2a", 0, 0, 0], ["Cd", "2c", 0, 0.5, 0.25], ["Sn", "2b", 0, 0, 0.5], ["Si", "2d", 0, 0.5, 0.75], ["As", "8g", 0.2279, 0.2697, 0.6333]], "relaxed_in": "r²SCAN+rVV10", "starting_structure": "a calculated one, made by putting other elements into a structure from the Materials Project or the Crystallography Open Database and relaxing it with the learned potential PET-OMat"}, "ground_state": {"method": "r²SCAN+rVV10", "program": "our DFT code", "energy_above_hull_meV_per_atom": 2, "magnetic_order": "none"}, "notes_on_the_results": {"notes": ["VASP then ran HSE06 on four of the defect's structures and on the perfect cell, with the atoms held. Those are the states that were stable in r²SCAN or might become so, and the hybrid hasn't tested any other charge. The valence-band top is the perfect cell's highest level, moved by HSE06's own step from its k-point to the true top, and the gap of 0.9 eV is HSE06's by our DFT code. These values leave out spin–orbit coupling, which narrows the ground state's gap by 0.07 eV. The step from the perfect cell's highest filled level to the valence-band top is 0.31 eV, by two HSE06 runs in our DFT code on r²SCAN+rVV10's structures: the perfect supercell at its one k-point, and the crystal's own cell on a k-mesh. Having only one k-point shifts that level, usually downwards through the exact exchange, and counting the step from it cancels that error.", "As the Fermi level rises through the gap, the defect's charge goes from +2 to −2.", "At a charge of −2, its 4 nearest As (at first 2.66 Å away) move about 0.3 Å inwards. At a charge of +2, one As atom nearby moves 2.6 Å, into the empty site, and then has 3 As at 2.50 to 2.60 Å.", "Where a closed shell's last filled and first empty orbitals lay close in energy and were at least partly localised, our DFT code relaxed it in r²SCAN+rVV10 both without spin and as a triplet. For the charge of 0, where they lay 0.41 eV apart, the triplet lies 0.10 eV higher than the closed shell. So the spin at 0 is unsure in r²SCAN+rVV10. Our DFT code then ran HSE06 on both spins, each held at its own structure in r²SCAN+rVV10. In HSE06 the triplet at 0 is 0.17 eV higher than the closed shell. No state with opposed spins and no net moment was sought.", "At a charge of 0 or above, the vacancy's holes can bond the anions around it in many ways. So further starting structures brought those anions together, or moved one towards the empty site. The most promising new structures, if any, were also relaxed in r²SCAN+rVV10, and count where it finds them clearly lower. A still lower one isn't ruled out. That near the valence-band top, and at so high a charge, (+2/−2) may not lie in the gap at all, given the error of the correction for the cell's size.", "At a charge of +2 it has in effect become As on Cd's site beside a vacancy of As. No barrier to that change was calculated, so a plain vacancy may persist, with other levels. Only the nearest neighbours are listed, so longer bonds may be left out.", "The study in r²SCAN has these doubts, which the hybrid hasn't tested. With the Fermi level at the valence-band top, Sn on Cd's site and a distant vacancy of Sn together cost 0.9 eV less, so there this vacancy may turn into such a pair.", "Separate calculations, on this crystal or similar ones, suggest that, at a charge of +2, the vacancy may have a lower structure than this search found. So the values that this is estimated to change most aren't given, and others may be off by some tenths of an eV. The other values and notes are for the structures that were found, which may persist behind a barrier that wasn't calculated.", "The remaining notes are on the crystal's structure and ground state.", "At its size, the gap in r²SCAN+rVV10 is typically 20 to 40% too narrow, by our tests, and can be under half the real one."]}, "run_times": {"this_property": ["Our DFT code, r²SCAN single point, 2 runs (8 atoms): 10 s (4×4×4 k-mesh) and 17 s (200 k-points) on 4 vCPUs (AMD EPYC).", "Our DFT code, r²SCAN single point with band energies, 3 runs (8 atoms, 5×5×5 k-mesh): from 9 s (bands at 4 k-points) to 34 s (bands at 97 k-points) on 4 vCPUs (AMD EPYC), summing to 54 s.", "Our DFT code, HSE06 single point with band energies (8 atoms, 75 k-points, bands at 3 k-points): 76 s on 16 vCPUs (AMD EPYC).", "Our DFT code, r²SCAN DFPT Γ-point phonons, permittivity and Born charges with their ground state (8 atoms, 200 k-points, further k-points of its own for the field's response): 2.5 min on 16 vCPUs (AMD EPYC).", "pydefect, finite-size charge corrections, 17 runs: 2 to 3 s each on 4 vCPUs, summing to 42 s.", "Our DFT code, r²SCAN+rVV10 relaxation of a supercell's atoms, to compare its spins, 2 runs (47 atoms, 1 k-point): 87 s (4 steps) and 3.7 min (spin-polarised, 5 steps) on 4 vCPUs (Intel Xeon).", "Our DFT code, HSE06 single point of a supercell, to compare its spins, 2 runs (47 atoms, 1 k-point): 48 s and 2.2 min (spin-polarised) on 4 vCPUs (Intel Xeon).", "Our DFT code, HSE06 single point of the perfect supercell for the step to the valence-band top (48 atoms, 1 k-point): 9 s on 16 vCPUs (Intel Xeon).", "Our DFT code, HSE06 single point with band edges for the step to the valence-band top (8 atoms, 125 k-points): 9 s on 16 vCPUs (Intel Xeon).", "Its runs, timed or not, include those on the perfect crystal, and the semilocal search for the defect's structures."]}}